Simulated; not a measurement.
{"formula": "LiTlSrBr4", "space_group": "P2_1/m", "property": "effective masses", "method": {"name": "r²SCAN+rVV10 without spin–orbit coupling or phonons, as the bare bands' conductivity masses, averaged over each edge's carriers at 300 K", "program": "The DFT code and BoltzTraP2 26.3.1", "known_error": "Without spin–orbit coupling, masses in compounds of Tl, Pb, Bi, Po or At can be far off, and in our tests on two lead chalcogenides were about four times the measured ones or more."}, "notes": ["A carrier's mass is the harmonic mean over directions.", "The distance to the next band is the least at one k-point, among the states within 0.1 eV of the edge.", "Spin–orbit coupling on its heavy atoms can change the masses markedly.", "Coordinates of k are in the reciprocal axes of the conventional cell.", "The remaining notes are on the crystal's structure and ground state.", "Without spin–orbit coupling, the gap in r²SCAN+rVV10 of a halide of Tl or Pb is typically about 10% too narrow.", "With spin–orbit coupling a gap in r²SCAN+rVV10 is usually too narrow, so it needn't be nearer the real one than the gap without."], "structure": {"cell": {"a": 7.087, "b": 7.166, "c": 8.918, "beta": 108.9}, "sites": [["Li", "2e", 0.2226, 0.25, 0.3033], ["Tl", "2e", 0.7454, 0.25, 0.9395], ["Sr", "2e", 0.7703, 0.25, 0.4429], ["Br", "2e", 0.4249, 0.25, 0.1281], ["Br", "2e", 0.4328, 0.25, 0.5858], ["Br", "4f", 0.0158, 0.0066, 0.7296]], "relaxed_in": "r²SCAN+rVV10", "starting_structure": "a calculated one from the Alexandria database"}, "values": {"electron_mass_mₑ": 0.87, "electron_masses_by_direction_mₑ": {"along b": 0.61, "along c": 0.68, "normal to the bc plane": 3.1}, "electron_density_of_states_mass_mₑ": 1.9, "effective_density_of_conduction_states_at_300_K_per_cm3": 6.4e+19, "conduction_bottom_at": "near k = (0.5, 0.37, 0)", "distance_to_the_next_conduction_band_eV": 0.0, "hole_mass_mₑ": 1.9, "hole_masses_by_direction_mₑ": {"at 14° from c": 1.4, "along b": 1.6, "at 14° from the normal to the bc plane": 3.9}, "hole_density_of_states_mass_mₑ": 4.0, "effective_density_of_valence_states_at_300_K_per_cm3": 2e+20, "valence_top_at": "near k = (0.01, 0.27, 0.49)", "distance_to_the_next_valence_band_eV": 0.0}, "ground_state": {"method": "r²SCAN+rVV10", "program": "dft", "energy_above_hull_meV_per_atom": 48, "magnetic_order": "none"}, "run_times": {"this_property": ["r²SCAN+rVV10 single point with band energies, 6 runs (14 atoms, 24 k-points): from 8 s (bands at 40 k-points) to 36 s (bands at 320 k-points) on 16 vCPUs (Intel Xeon), summing to 1.9 min.", "r²SCAN+rVV10 single point with band energies (14 atoms, 24 k-points, bands at 2 k-points): 9 s on 4 vCPUs (Intel Xeon).", "BoltzTraP2, band interpolation and Boltzmann transport (14 atoms, 7 bands, 789 irreducible k-points): 22 s on 4 vCPUs (AMD EPYC).", "Together these used 32 vCPU-minutes."]}}